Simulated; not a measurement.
{"formula": "TaS5", "space_group": "P2_1/m", "property": "Seebeck coefficient against doping and temperature", "of": {"carriers": "electrons"}, "method": {"name": "Boltzmann equation at a constant relaxation time, on r²SCAN's bands with spin–orbit coupling and without rVV10", "program": "The DFT code and BoltzTraP2 26.3.1", "known_error": "In our tests on six undoped semimetals at 300 K, it had the wrong sign in four, and missed the measured coefficients by 9 to 177 μV/K. In later tests with the DFT code on ScAs and WSi₂, whose bands overlap by over 1 eV, it had the right signs, and missed their small coefficients by up to 7 μV/K. Our only test on a doped crystal whose bands overlap by over 0.1 eV in r²SCAN was Cu₃SbSe₄, which is really a semiconductor, and there it missed measured coefficients by up to 340 μV/K. Our checks add no k-points between the lines that a note describes, so a value can occasionally be off by several times what they show, above all where many bands cross near an edge, as in a supercell."}, "notes": ["Each mass is that of one parabolic band with as many electrons and the same conductivity or Seebeck coefficient. Those are of the electrons alone, and count the undoped crystal's own among them.", "While one sign of carrier conducts, the coefficient depends on how the relaxation time changes with energy, and not on its length. The second set of values has scattering in proportion to the density of states, which in doped crystals missed measurements by more, nearly always falling short, and sometimes had the wrong sign. Among undoped semimetals it had the measured sign in CoSi, NbP, NbAs, TaAs and ScAs, but on r²SCAN's bands not in Fe₂VAl.", "Doping only moves the Fermi level in the static crystal's bands, which is crude at 10²¹ per cm³. Phonon drag and polarons are left out, and whether the crystal can be so doped or so heated isn't calculated."], "caution": "Some of these results are doubtful; see the notes after them.", "structure": {"cell": {"a": 3.459, "b": 11.832, "c": 6.506, "beta": 105.35}, "sites": [["Ta", "2e", 0.2309, 0.25, 0.0852], ["S", "2e", 0.5837, 0.25, 0.8077], ["S", "4f", 0.147, 0.0499, 0.9227], ["S", "4f", 0.1451, 0.6628, 0.6651]], "relaxed_in": "r²SCAN+rVV10", "starting_structure": "a calculated one from the Alexandria database"}, "values": {"net_doping_per_cm3": [1e+18, 1e+19, 1e+20, 1e+21], "seebeck_coefficient_microvolt_per_K": {"300 K": [-6, -6, -6, -3], "600 K": [-11, -11, -11, -6], "900 K": [-16, -16, -15, -10]}, "seebeck_coefficient_with_scattering_by_density_of_states_microvolt_per_K": {"300 K": [-13, -13, -13, -5], "600 K": [-12, -12, -12, -6], "900 K": [-6, -6, -6, -3]}, "seebeck_coefficient_by_axis_microvolt_per_K": {"best conducting": {"300 K": [-8, -7, -7, -3], "600 K": [-14, -14, -13, -6], "900 K": [-18, -18, -17, -10]}, "second": {"300 K": [2, 2, 2, -3], "600 K": [3, 3, 3, -6], "900 K": [2, 2, 1, -9]}, "third": {"300 K": [0, 0, 0, -4], "600 K": [-7, -7, -7, -9], "900 K": [-20, -20, -19, -18]}}, "conductivity_over_relaxation_time_1e18_per_ohm_m_s": {"300 K": [140, 140, 140, 150], "600 K": [140, 140, 140, 150], "900 K": [140, 140, 140, 150]}, "conductivity_over_relaxation_time_by_axis_1e18_per_ohm_m_s": {"best conducting": {"300 K": [370, 370, 370, 390], "600 K": [360, 360, 360, 380], "900 K": [350, 350, 350, 370]}, "second": {"300 K": [52, 52, 52, 52], "600 K": [53, 53, 53, 54], "900 K": [55, 55, 55, 56]}, "third": {"300 K": [13, 13, 13, 13], "600 K": [13, 13, 13, 13], "900 K": [13, 13, 13, 14]}}, "undoped_seebeck_coefficient_microvolt_per_K": {"300 K": -6, "600 K": -11, "900 K": -16}, "undoped_seebeck_coefficient_with_scattering_by_density_of_states_microvolt_per_K": {"300 K": -13, "600 K": -12, "900 K": -6}, "undoped_seebeck_coefficient_by_axis_microvolt_per_K": {"best conducting": {"300 K": -8, "600 K": -14, "900 K": -18}, "second": {"300 K": 2, "600 K": 3, "900 K": 2}, "third": {"300 K": 0, "600 K": -7, "900 K": -20}}, "undoped_conductivity_over_relaxation_time_1e18_per_ohm_m_s": {"300 K": 140, "600 K": 140, "900 K": 140}, "undoped_conductivity_over_relaxation_time_by_axis_1e18_per_ohm_m_s": {"best conducting": {"300 K": 370, "600 K": 360, "900 K": 350}, "second": {"300 K": 52, "600 K": 53, "900 K": 55}, "third": {"300 K": 13, "600 K": 13, "900 K": 13}}, "undoped_carriers_of_each_sign_per_cm3": {"300 K": 4.3e+21, "600 K": 4.3e+21, "900 K": 4.3e+21}, "fermi_level_above_the_conduction_band_bottom_eV": {"300 K": [0.77, 0.77, 0.77, 0.85], "600 K": [0.77, 0.77, 0.77, 0.85], "900 K": [0.77, 0.77, 0.77, 0.84]}, "conductivity_mass_in_electron_masses": {"300 K": [1.3, 1.3, 1.3, 1.4], "600 K": [1.3, 1.3, 1.3, 1.4], "900 K": [1.3, 1.3, 1.3, 1.4]}, "seebeck_mass_in_electron_masses": {"300 K": [0.84, 0.83, 0.79, 0.44], "600 K": [0.79, 0.79, 0.77, 0.53], "900 K": [0.75, 0.75, 0.73, 0.57]}, "highest_power_factor_over_relaxation_time_1e10_W_per_m_K2_s": {"300 K": 0.54, "600 K": 1.8, "900 K": 3.4}, "doping_at_that_power_factor_per_cm3": {"300 K": 1e+17, "600 K": 1e+17, "900 K": 1e+17}, "seebeck_coefficient_at_that_power_factor_microvolt_per_K": {"300 K": -6, "600 K": -11, "900 K": -16}, "overlap_of_these_bands_eV": 1.5}, "ground_state": {"method": "r²SCAN+rVV10", "program": "dft", "energy_above_hull_meV_per_atom": 101, "magnetic_order": "none"}, "notes_on_the_results": {"notes": ["The undoped crystal's own electrons and holes change the coefficient by 10 μV/K or more up to 10²¹ per cm³ at 300 K, up to 10²¹ at 600 K and up to 10²¹ at 900 K, and the second set's often at heavier doping and lower temperature too. Those values hang on the overlap, and on giving electrons and holes the same relaxation time. r²SCAN can close a real gap. HSE06 gives these bands no gap.", "The bands have an overlap of 1.50 eV, against an overlap of 1.49 eV without spin–orbit coupling. A narrow gap or an overlap can change much with the method, and these results with it.", "Within 0.3 eV of their bottom, the conduction bands have minima at a point near k = (0.06, 0.5, −0.15) (2 valleys). Here k is in the reciprocal axes of the conventional cell. Valleys with a barrier of under 15 meV between them count as one. Where two bands cross, the interpolation can make the crossing look like a valley.", "The sums count the calculated bands' states within 1.2 eV of the band edges, with BoltzTraP2's limit on the Fermi function's argument (fd._FD_XMAX) set to 60. For the second set, our script finds the mean squared velocity at each energy in bins of 0.005 meV, on up to eight randomly shifted k-meshes.", "BoltzTraP2 interpolated the bands from 4,321 k-points that symmetry leaves distinct, and misses further points in and around the overlap by about 3 meV. The crystal's lattice planes lie up to 11.8 Å apart, so each k-point near a band edge was put on a line of 16 across the zone, at right angles to those planes. As a check, the sums were repeated with lines of half as many, and with a Fourier series that is smoother from one line to the next, and on a coarser mesh of the interpolated bands, each time with other random shifts. That changes the given tables of Seebeck coefficients and conductivities by 3% or less, with a coefficient's size taken as at least 86 μV/K and at most 500.", "If the real crystal has a gap, even HSE06 may leave it too narrow or closed, since the structure was relaxed without one, which can move the bonds that set it.", "The undoped values hang on the overlap, and the coefficient above all on the assumption that electrons and holes have the same relaxation time.", "The values without an axis are for grains of all orientations side by side. In so low a symmetry the axes are the conductivity's principal ones, which are found anew at each doping and temperature. It can conduct under 5% as well along the third as it does at best, so the coefficient there is of little use, and a few carriers of the other sign can set it.", "The highest power factor is sought among the dopings of 10¹⁷ to 10²¹ per cm³ that give the coefficient the carriers' own sign, and leave the Fermi level within 0.5 eV of the overlap. At 300, 600 and 900 K it is still rising at one of those limits. At 300, 600 and 900 K its coefficient is under 100 μV/K in size, so the carriers' own conduction of heat would leave a poor thermoelectric."]}, "run_times": {"this_property": ["r²SCAN single point (12 atoms, 36 k-points): 6 s on 4 vCPUs (AMD EPYC).", "r²SCAN single point (12 atoms, 336 k-points): 8 s on 16 vCPUs (AMD EPYC).", "r²SCAN single point with band energies (12 atoms, 198 k-points, bands at 294 k-points): 11 s on 16 vCPUs (AMD EPYC).", "r²SCAN+SOC single point with band energies, 4 runs (12 atoms, 192 k-points): from 30 s (bands at 204 k-points) to 52 s (bands at 62 k-points) on 16 vCPUs, summing to 2.6 min.", "r²SCAN+SOC single point with band energies, 15 runs (12 atoms, 192 k-points): from 52 s (bands at 237 k-points) to 5.0 min (bands at 236 k-points) on 16 vCPUs (Intel Xeon), summing to 34 min.", "BoltzTraP2, band interpolation and Boltzmann transport, 4 runs (12 atoms, 10 bands): from 3.1 min (2,848 irreducible k-points) to 5.1 min (4,321 irreducible k-points) on 16 vCPUs, summing to 17 min.", "BoltzTraP2, band interpolation and search for valleys (12 atoms, 10 bands, 779 irreducible k-points): 36 s on 4 vCPUs (AMD EPYC).", "Together these used 14 vCPU-hours."]}}